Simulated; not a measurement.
{"formula": "La3BeCrS7", "space_group": "P6_3", "property": "magnetic ground state among collinear orders", "method": {"name": "r²SCAN", "program": "dft", "known_error": "On insulators without a U in our tests, it told rightly whether a magnet has a net moment or is an antiferromagnet in 124 of 135, missed measured ordered moments by 0.4 μB on average, and gave an order to 9 of 22 that really have none. Its competing phases and elements may have used one too. Put on one zero, their energies agreed within 0.13 meV per atom in nine of ten, but about one magnetic run in fifty ended in another state."}, "notes": ["The moments are spins alone, and a site's is that within a sphere whose radius is about 0.4 of its atom's shortest bond."], "caution": "Some of these results are doubtful; see the notes after them.", "structure": {"cell": {"a": 10.161, "c": 6.004}, "sites": [["La", "6c", 0.1422, 0.3907, 0], ["Be", "2b", "1/3", "2/3", 0.4135], ["Cr", "2a", 0, 0, 0.3019], ["S", "2b", "1/3", "2/3", 0.7632], ["S", "6c", 0.0794, 0.2153, 0.5557], ["S", "6c", 0.1117, 0.5914, 0.2857]], "relaxed_in": "r²SCAN", "starting_structure": "a calculated one from the Materials Project"}, "values": {"magnetic_order": "antiferromagnetic", "kind_of_order_is_decided_in_this_method": true, "net_moment_μB_per_formula_unit": 0.0, "site_moments_μB": {"Cr": [2.66, -2.66]}, "list_of_orders": [{"order": "the ground state's order (spins opposed in all of the Cr–Cr pairs at 3.02 Å and none at 10.14 Å)", "energy_meV_per_magnetic_atom": -58}, {"order": "spins opposed in all of the Cr–Cr pairs at 3.02 Å and 2/3 at 10.14 Å", "energy_meV_per_magnetic_atom": -58}, {"order": "spins opposed in half of the Cr–Cr pairs at 3.02 Å and 2/3 at 10.14 Å", "energy_meV_per_magnetic_atom": -31}, {"order": "spins opposed in half of the Cr–Cr pairs at 3.02 Å and none at 10.14 Å", "energy_meV_per_magnetic_atom": -31}, {"order": "parallel spins", "energy_meV_per_magnetic_atom": 0}]}, "ground_state": {"method": "r²SCAN", "program": "dft", "energy_above_hull_meV_per_atom": 25}, "notes_on_the_results": {"notes": ["By their coarse meshes of k-points, the list's energies can be several meV off.", "Spins are opposed in all of the Cr–Cr pairs at 3.00 Å. The spins form alternating (001) layers, 3.0 Å apart.", "This is the lowest state found from seven collinear starts. The list's distances and energies, per Cr, are from rougher runs with fewer k-points, on the structure relaxed from parallel spins. With the two compared states relaxed and with the full k-points, this state lies 60 meV per Cr below parallel spins. The list leaves out further states, from +0.1 up.", "Without a U, the gap in r²SCAN of a compound with moments on an open d shell can be several times too narrow."]}}